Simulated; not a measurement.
{"formula": "KCuUSe4", "space_group": "P2_1/m", "property": "orbital make-up of the electronic states", "method": {"name": "r²SCAN+rVV10, with Löwdin's projections of the states", "program": "our DFT code", "known_error": "In our tests on 61 crystals, our DFT code and VASP agreed within 0.05 eV on a centre and 1 point on a share nine times in ten, but another choice of orbitals often changes a share by 10 to 60% of itself, and typically moves a centre by 0.1 eV, or by 0.3 for an early metal's d and 0.7 for a metal's p."}, "notes": ["Our DFT code projects the states on free atoms' orbitals, made orthogonal by Löwdin's method, and our own script averages over energy, so counts and shares are approximate.", "A shell's centre is the mean energy of the middle 80% of its filled states, over all its element's atoms, and its marks are the means around their 10% and 90% points. Its count includes its share of the bonds, so a formally empty shell has one too.", "Energies are from the Fermi level, and states are counted down to −12 eV, or −17 for K 3p, U 6d and Se 4p. A shell may have gaps between its marks, so its centre is a mean and needn't be a level. Weight in a distant band can pull a mark far out, and the centre too.", "In reality the 5f states of U are much changed by spin–orbit coupling and by correlation, which are left out, so their figures are only a rough guide.", "Densities of states are of both spins, and are converged to about 5%, except beside narrow peaks and in dips. Those at the Fermi level are averaged over about 0.1 eV, so beside a steep edge they take in its tail.", "The empty d shell of K isn't projected on, though those of Ca, Sr and Ba are. So the other atoms' figures take in part of that weight, and can read up to about a fifth higher than they would beside one of those three.", "The rest of the states lies in shells that aren't named, such as most elements' outer s, or in no orbital, as between the atoms. Most metals' empty p shells aren't projected on, so their neighbours' counts and shares take in part of that weight.", "The d shell of U is wide enough to take in part of the neighbours' states, so its weight in the filled states and at the Fermi level can be too high.", "These states are calculated without spin–orbit coupling, which would split Se 4p.", "The remaining notes are on the crystal's structure and ground state.", "A partly filled 5f shell has several states in r²SCAN, and a calculation can end in one that is up to 0.1 eV per atom above the lowest, with another gap and another ranking of the magnetic orders.", "The ground state's moments on uranium are the spins alone, without the orbital moments that spin–orbit coupling brings. The real moments on uranium, and their order, may be quite different, or they may vanish.", "r²SCAN puts the filled 5f levels of uranium too high and the empty ones too low, which can close a gap.", "r²SCAN+rVV10 can give a metal moments that are too large, or that the real one lacks, and can choose the wrong order."], "caution": "The crystal's structure or ground state is in some doubt; see the notes after the results.", "values": {"filled_shells": {"K 3p": {"electrons_per_atom": 6.0, "centre_eV": -13.61, "lower_mark_eV": -13.8, "upper_mark_eV": -13.3}, "Cu 3d": {"electrons_per_atom": 9.6, "centre_eV": -2.49, "lower_mark_eV": -3.7, "upper_mark_eV": -0.9}, "U 6d": {"electrons_per_atom": 2.6, "centre_eV": null, "lower_mark_eV": null, "upper_mark_eV": -1.2}, "U 5f": {"electrons_per_atom": 2.8, "centre_eV": -0.83, "lower_mark_eV": -2.5, "upper_mark_eV": -0.2}, "Se 4p": {"electrons_per_atom": 4.5, "centre_eV": -2.65, "lower_mark_eV": -4.8, "upper_mark_eV": -0.8}}, "states_at_the_fermi_level_per_eV_per_atom": 0.2, "mean_states_per_eV_per_atom_in_ranges_from_the_fermi_level": {"−1.5 to 0 eV": 0.93, "−0.3 to 0 eV": 0.43, "0 to 0.3 eV": 0.16, "0 to 1.5 eV": 0.53}, "shares_at_the_fermi_level_percent": {"U 5f": 53, "Se 4p": 32, "Cu 3d": 8, "U 6d": 3, "the rest": 4}, "states_at_the_fermi_level_per_eV_per_atom_of_its_element": {"Cu 3d": 0.11, "U 6d": 0.044, "U 5f": 0.75, "Se 4p": 0.11}}, "structure": {"cell": {"a": 7.055, "b": 5.692, "c": 9.108, "beta": 107.8}, "sites": [["K", "2e", 0.2431, 0.25, 0.0548], ["Cu", "2e", 0.7463, 0.25, 0.6815], ["U", "2e", 0.2772, 0.25, 0.5629], ["Se", "2e", 0.549, 0.25, 0.8466], ["Se", "2e", 0.5747, 0.25, 0.4127], ["Se", "4f", 0.0192, 0.5125, 0.7116]], "relaxed_in": "r²SCAN+rVV10", "starting_structure": "a calculated one from the Alexandria database"}, "ground_state": {"method": "r²SCAN+rVV10", "program": "our DFT code", "energy_above_hull_meV_per_atom": 43, "magnetic_order": "antiferromagnetic"}, "notes_on_the_results": {"notes": ["Part of U 6d lies far down, among the s bands, which pull its lower mark down to −12.8 eV, and can pull its centre too, which comes out at −4.33 eV, so neither is given as a value.", "Within 1.5 eV of the Fermi level the density of states, per eV and atom and averaged over about 0.1 eV, is highest (1.26) at −1.05 eV. Within 1.5 eV of the Fermi level it is lowest (0.16) at +0.20 eV.", "The remaining notes are on the crystal's structure and ground state.", "In its magnetic order, a distortion strains the crystal by up to 0.6% and shifts atoms by up to 0.04 Å, which is averaged out in the structure that is given.", "Spin–orbit coupling takes the ground state's density of states at the Fermi level from 0.20 to 0.25 per eV per atom."]}, "run_times": {"this_property": ["Our DFT code, r²SCAN+rVV10 single point with density of states (28 atoms, 72 k-points, 480-point k-mesh for the density of states, spin-polarised): 16 min on 16 vCPUs (Intel Xeon)."]}}